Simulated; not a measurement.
{"formula": "Zr2RhAu", "space_group": "P4/mmm", "property": "optical response and colour of a metal", "method": {"name": "r²SCAN", "program": "dft", "known_error": "In our tests on 21 metals, its reflectance near 633 nm missed the measured one by 4 percentage points in the median, but by 19 to 28 in copper, TiN and AuAl₂, and in an earlier test by 38 in VN."}, "notes": ["The spectrum is that of independent particles, without local fields or spin–orbit coupling. The free electrons' damping isn't calculated, but taken as 0.1 eV. The transitions between bands are smeared by 0.1 eV, and their lifetimes, which would smooth peaks and dips, are left out.", "A reflectance is a flat surface's at normal incidence, and the colour is that of its mirror reflection in daylight. They and ε are means over polarisations. The film is free-standing and has that mean ε, and the sunlight is AM1.5G. The sphere is far smaller than the wavelength, and a value for a range is a mean over photon energy. The dip is the lowest clear local minimum from 390 to 750 nm, and its place is only rough.", "r²SCAN puts the filled d bands of Au too high, so any transitions from them begin too low, in a true metal by some tenths of an eV. These are the figures of the magnetic order that is given, and can change much with that order. The plasma energy and colour can be far off if the moments are false.", "The lowest plasmon is taken as the first energy at which ε₁ rises through zero with an ε₂ under 2, or under 5 if that zero is sharp. The strongest peak of energy loss can lie far higher. Over 8 eV ε₁ often grazes zero, so the plasmon can be many eV wide, and another zero could have counted. Its energy hasn't been tested against measurement."], "caution": "The crystal's structure or ground state is in some doubt; see the notes after the results.", "structure": {"cell": {"a": 3.167, "c": 7.456}, "sites": [["Zr", "2g", 0, 0, 0.2333], ["Rh", "1c", 0.5, 0.5, 0], ["Au", "1d", 0.5, 0.5, 0.5]], "relaxed_in": "r²SCAN", "starting_structure": "a calculated one from the Alexandria database"}, "values": {"unscreened_plasma_energy_of_free_electrons_eV": 4.51, "least_unscreened_plasma_energy_over_polarisations_eV": 2.6, "polarisation_of_plasmon_and_onset": "across c", "lowest_plasmon_eV": 11.93, "interband_onset_eV": null, "reflectance_percent": {"450 nm": 35, "550 nm": 52, "633 nm": 65, "650 nm": 68}, "permittivity_at_633_nm": {"ε1": -8.5, "ε2": 10}, "dip_in_reflectance": {"wavelength_nm": 420, "reflectance_percent": 35}, "interband_ε2": {"0.5 eV": 116, "0.75 eV": 95, "1 eV": 60, "1.25 eV": 28, "1.5 eV": 18, "2 eV": 9.6, "3 eV": 8.5, "5 eV": 11}, "plasmonic_quality_−ε1/ε2_at_633_nm": 0.86, "colour_CIELAB": {"L*": 77, "a*": 5, "b*": 19, "C*": 19}, "sunlight_absorbed_by_an_opaque_piece_percent": 35, "daylight_through_a_10_nm_film_percent": 42, "width_of_hyperbolic_range_eV": 0.0, "absorption_of_a_small_sphere_in_water_um2_per_um3": {"400 to 700 nm": 23, "700 to 1350 nm": 3.6}, "mean_interband_ε2_from_800_to_2500_nm": 60}, "ground_state": {"method": "r²SCAN", "program": "dft", "energy_above_hull_meV_per_atom": 98, "magnetic_order": "antiferromagnetic", "kind_of_order_is_decided_in_this_method": false}, "notes_on_the_results": {"notes": ["The free electrons' plasma energy is 4.51 eV (5.2 across c and 2.6 along c). The plasmon is given for light polarised across c, where the crystal conducts best. That polarisation's ε₁ first rises through zero at 2.58 eV, but with an ε₂ of 9.4 that is too damped to count as a plasmon. The lowest zero that is sharp, or has little loss, is the plasmon at 11.93 eV.", "Up to 8 eV, the mean ε₂ of the transitions between bands has a local peak of 14 at 3.8 eV. For light polarised across c, the ε₂ of the transitions between bands is already over 1 at 0.3 eV, the lowest energy that is looked at, so no onset is given. A clear window, in which it stays under 1 just above the plasmon, is looked for only where the plasmon lies under 5 eV.", "Between 0.5 and 5 eV, a small sphere of it in water absorbs with its most prominent peak at 2.40 eV, where its cross-section for each volume is 31 μm² per μm³ and ε is −1.5 + 6.3i for the polarisation that absorbs most. By 5 eV that cross-section has risen further, to 46. The sphere's plasmon needs ε₁ near −3.5 and a small ε₂.", "From 4.24 eV to 4.84 eV, ε₁ is negative for one polarisation and positive for another, and that is the widest of several such stretches. But to count as hyperbolic it has to be larger in size than ε₂ in both, and no such range is 0.05 eV wide. Within that stretch it comes nearest at 4.48 eV, where ε is −1.4 + 11i across c and 2.9 + 13i along c.", "The remaining notes are on the crystal's structure and ground state.", "The magnetic order is undecided, since the lowest states are too close to rank with confidence. Only some starts reach its moments, and DFT often gives such a metal moments that the real one lacks, so this one's may not be real."]}, "run_times": {"this_property": ["r²SCAN single point with independent-particle optics (4 atoms, 2,700 k-points, 1,350-point k-mesh for the optics, 70 bands, k·p interpolation between the k-points, spin-polarised): 2.1 min on 4 vCPUs (Intel Xeon)."]}}